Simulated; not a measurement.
{"formula": "Mg3Ag2Zn9", "space_group": "Immm", "property": "optical response and colour of a metal", "method": {"name": "r²SCAN", "program": "dft", "known_error": "In our tests on 21 metals, its reflectance near 633 nm missed the measured one by 4 percentage points in the median, but by 19 to 28 in copper, TiN and AuAl₂, and in an earlier test by 38 in VN."}, "notes": ["The spectrum is that of independent particles, without local fields or spin–orbit coupling. The free electrons' damping isn't calculated, but taken as 0.1 eV. The transitions between bands are smeared by 0.1 eV, and their lifetimes, which would smooth peaks and dips, are left out.", "A reflectance is a flat surface's at normal incidence, and the colour is that of its mirror reflection in daylight. They and ε are means over polarisations. The film is free-standing and has that mean ε, and the sunlight is AM1.5G. The sphere is far smaller than the wavelength, and a value for a range is a mean over photon energy. The dip is the lowest clear local minimum from 390 to 750 nm, and its place is only rough.", "The lowest plasmon is taken as the first energy at which ε₁ rises through zero with an ε₂ under 2, or under 5 if that zero is sharp. The strongest peak of energy loss can lie far higher. Over 8 eV ε₁ often grazes zero, so the plasmon can be many eV wide, and another zero could have counted. Its energy hasn't been tested against measurement."], "values": {"unscreened_plasma_energy_of_free_electrons_eV": 6.46, "least_unscreened_plasma_energy_over_polarisations_eV": 6.07, "polarisation_of_plasmon_and_onset": "along a", "lowest_plasmon_eV": 11.33, "interband_onset_eV": null, "reflectance_percent": {"450 nm": 74, "550 nm": 78, "633 nm": 78, "650 nm": 78}, "permittivity_at_633_nm": {"ε1": -24, "ε2": 22}, "dip_in_reflectance": {"wavelength_nm": 470, "reflectance_percent": 73}, "interband_ε2": {"0.5 eV": 133, "0.75 eV": 89, "1 eV": 56, "1.25 eV": 36, "1.5 eV": 28, "2 eV": 21, "3 eV": 9.7, "5 eV": 2.0}, "plasmonic_quality_−ε1/ε2_at_633_nm": 1.1, "colour_CIELAB": {"L*": 91, "a*": 0, "b*": 2, "C*": 2}, "sunlight_absorbed_by_an_opaque_piece_percent": 20, "daylight_through_a_10_nm_film_percent": 18, "width_of_hyperbolic_range_eV": 0.0, "absorption_of_a_small_sphere_in_water_um2_per_um3": {"400 to 700 nm": 9.5, "700 to 1350 nm": 2.2}, "mean_interband_ε2_from_800_to_2500_nm": 62}, "structure": {"cell": {"a": 4.308, "b": 8.635, "c": 12.636}, "sites": [["Mg", "2a", 0, 0, 0], ["Mg", "4i", 0, 0, 0.3005], ["Ag", "4h", 0, 0.1919, 0.5], ["Zn", "2d", 0.5, 0, 0.5], ["Zn", "8l", 0, 0.27, 0.1263], ["Zn", "8l", 0, 0.3554, 0.3198]], "relaxed_in": "r²SCAN", "starting_structure": "a calculated one from the Alexandria database"}, "ground_state": {"method": "r²SCAN", "program": "dft", "energy_above_hull_meV_per_atom": 92, "magnetic_order": "none"}, "notes_on_the_results": {"notes": ["The free electrons' plasma energy is 6.46 eV (6.9 along a, 6.4 along b and 6.1 along c). The plasmon is given for light polarised along a, where the crystal conducts best. With the transitions between bands, the lowest plasmon lies at 11.33 eV, where that polarisation's ε₁ rises through zero and ε₂, with the free electrons' part, is 0.82.", "For light polarised along a, the ε₂ of the transitions between bands is already over 1 at 0.3 eV, the lowest energy that is looked at, so no onset is given. A clear window, in which it stays under 1 just above the plasmon, is looked for only where the plasmon lies under 5 eV.", "At 633 nm, depending on the polarisation, it reflects 76% along a, 83% along b and 75% along c, a contrast of 8 points.", "The absorption of a small sphere of it in water has no strong, clear peak between 0.5 and 5 eV, but rises to 214 μm² per μm³ by 5 eV. The sphere's plasmon needs ε₁ near −3.5 and a small ε₂."]}, "run_times": {"this_property": ["r²SCAN single point with independent-particle optics (14 atoms, 288 k-points, 144-point k-mesh for the optics, 161 bands, k·p interpolation between the k-points): 2.9 min on 4 vCPUs (Intel Xeon)."]}}